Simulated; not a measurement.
{"series": "AlN with n Zn on cation sites and n Hf on cation sites, in a cell of 48 formula units, as a film at +3% strain", "what_changes": "the number n", "about": "These values are gathered from the members' own records, and the series may have further members that aren't given here. A pair of members is compared in the methods that have both. The methods disagree on it if two put it in opposite orders, each by more than any stated margin, and it's otherwise too close to tell if one is within that margin. Signs are counted likewise. A percentage is null where the mean size is within the margin. Agreement between methods doesn't show that they're right.", "quantities": [{"quantity": "the wurtzite phase's gap, in eV", "methods_and_checks": ["DFT, from structures that the learned potential PET-MAD proposed. Each semilocal functional has its own relaxations, and any other method is a single point on those of r²SCAN+rVV10. A film is a bulk cell, strained from its own composition's stress-free wurtzite phase. The gap counts a defect's level. The nearest checks against measurements follow. The HSE06 gap, against AlScN, AlBN, AlYN and ZnMgO films: 12% off on 13 values (mark 10%); the changes are 39% off; 7 of 8 go the right way. This missed our marks."], "members": [{"member": "n = 0 (Al48N48)", "r²SCAN+rVV10": 4.26, "r²SCAN": 4.27, "PBEsol": 3.51, "LDA": 3.8, "HSE06": 4.99, "G₀W₀@r²SCAN": 5.73}, {"member": "n = 4 (Al40Zn4Hf4N48)", "r²SCAN+rVV10": 2.86, "r²SCAN": 2.89, "PBEsol": 2.45, "LDA": 2.42, "HSE06": 3.67}, {"member": "n = 8 (Al32Zn8Hf8N48)", "r²SCAN+rVV10": 2.36, "r²SCAN": 2.41, "PBEsol": 1.97, "LDA": 1.89, "HSE06": 3.2}], "agreement": {"margin": 0.03, "all methods": {"on_each_member's_sign": {"agree": 3, "disagree": 0}, "on_each_pair's_order": {"agree": 3, "disagree": 0}}, "r²SCAN against r²SCAN+rVV10": {"on_each_member's_sign": {"agree": 3, "disagree": 0}, "on_each_pair's_order": {"agree": 3, "disagree": 0}, "mean_difference": 0.03, "mean_absolute_difference_as_percent_of_the_mean_size": 0.9, "mean_absolute_difference_in_changes_between_members_as_percent_of_their_mean_size": 2.1}, "PBEsol against r²SCAN+rVV10": {"on_each_member's_sign": {"agree": 3, "disagree": 0}, "on_each_pair's_order": {"agree": 3, "disagree": 0}, "mean_difference": -0.517, "mean_absolute_difference_as_percent_of_the_mean_size": 16.4, "mean_absolute_difference_in_changes_between_members_as_percent_of_their_mean_size": 18.9}, "LDA against r²SCAN+rVV10": {"on_each_member's_sign": {"agree": 3, "disagree": 0}, "on_each_pair's_order": {"agree": 3, "disagree": 0}, "mean_difference": -0.457, "mean_absolute_difference_as_percent_of_the_mean_size": 14.5, "mean_absolute_difference_in_changes_between_members_as_percent_of_their_mean_size": 1.6}, "HSE06 against r²SCAN+rVV10": {"on_each_member's_sign": {"agree": 3, "disagree": 0}, "on_each_pair's_order": {"agree": 3, "disagree": 0}, "mean_difference": 0.793, "mean_absolute_difference_as_percent_of_the_mean_size": 25.1, "mean_absolute_difference_in_changes_between_members_as_percent_of_their_mean_size": 5.8}}}, {"quantity": "the barrier to uniform reversal by the layered hexagonal structure, in meV per formula unit", "methods_and_checks": ["DFT, from structures that the learned potential PET-MAD proposed. Each semilocal functional has its own relaxations, and any other method is a single point on those of r²SCAN+rVV10. A film is a bulk cell, strained from its own composition's stress-free wurtzite phase. A barrier is its top over the starting state, so it leaves out the larger climb from any lower structure on the way. Barriers have no measured values. The nearest checks against measurements follow, for r²SCAN+rVV10. The steepest slope of a uniform reversal's energy against its polarisation, in stress-free cells, against alloy films' coercive fields: 4.0 times as large on 9 values (mark 50%). This missed our marks. In clamped AlScN it's 6 times. Films switch by nuclei and moving walls. That slope's relative changes, against those of coercive fields: the changes are 39% off; 12 of 14 go the right way. This met our marks."], "members": [{"member": "n = 0 (Al48N48)", "r²SCAN+rVV10": 212.6, "r²SCAN": 221.2, "PBEsol": 183.5, "LDA": 182.8, "HSE06": 211.9, "RPA@r²SCAN": 219.0}, {"member": "n = 4 (Al40Zn4Hf4N48)", "r²SCAN+rVV10": 170.0, "r²SCAN": 178.1, "PBEsol": 141.7, "LDA": 141.1, "HSE06": 173.5}, {"member": "n = 8 (Al32Zn8Hf8N48)", "r²SCAN+rVV10": 147.6, "r²SCAN": 156.1, "PBEsol": 121.2, "LDA": 120.3, "HSE06": 155.2}], "agreement": {"margin": 2.0, "all methods": {"on_each_member's_sign": {"agree": 3, "disagree": 0}, "on_each_pair's_order": {"agree": 3, "disagree": 0}}, "r²SCAN against r²SCAN+rVV10": {"on_each_member's_sign": {"agree": 3, "disagree": 0}, "on_each_pair's_order": {"agree": 3, "disagree": 0}, "mean_difference": 8.4, "mean_absolute_difference_as_percent_of_the_mean_size": 4.8, "mean_absolute_difference_in_changes_between_members_as_percent_of_their_mean_size": 0.8}, "PBEsol against r²SCAN+rVV10": {"on_each_member's_sign": {"agree": 3, "disagree": 0}, "on_each_pair's_order": {"agree": 3, "disagree": 0}, "mean_difference": -27.9, "mean_absolute_difference_as_percent_of_the_mean_size": 15.8, "mean_absolute_difference_in_changes_between_members_as_percent_of_their_mean_size": 4.2}, "LDA against r²SCAN+rVV10": {"on_each_member's_sign": {"agree": 3, "disagree": 0}, "on_each_pair's_order": {"agree": 3, "disagree": 0}, "mean_difference": -28.7, "mean_absolute_difference_as_percent_of_the_mean_size": 16.2, "mean_absolute_difference_in_changes_between_members_as_percent_of_their_mean_size": 3.8}, "HSE06 against r²SCAN+rVV10": {"on_each_member's_sign": {"agree": 3, "disagree": 0}, "on_each_pair's_order": {"agree": 3, "disagree": 0}, "mean_difference": 3.47, "mean_absolute_difference_as_percent_of_the_mean_size": 2.2, "mean_absolute_difference_in_changes_between_members_as_percent_of_their_mean_size": 12.8}}}, {"quantity": "the barrier on the lowest free path found, in meV per formula unit", "methods_and_checks": ["DFT, from structures that the learned potential PET-MAD proposed. Each semilocal functional has its own relaxations, and any other method is a single point on those of r²SCAN+rVV10. A film is a bulk cell, strained from its own composition's stress-free wurtzite phase. A barrier is its top over the starting state, so it leaves out the larger climb from any lower structure on the way. On a free path the rows of atoms needn't reverse in step, so its barrier depends on the cell's size. The main method is r²SCAN+rVV10. The other methods have only the saddle that is highest in the main one. Barriers have no measured values. The nearest checks against measurements follow, for r²SCAN+rVV10. The steepest slope of a uniform reversal's energy against its polarisation, in stress-free cells, against alloy films' coercive fields: 4.0 times as large on 9 values (mark 50%). This missed our marks. In clamped AlScN it's 6 times. Films switch by nuclei and moving walls. That slope's relative changes, against those of coercive fields: the changes are 39% off; 12 of 14 go the right way. This met our marks."], "members": [{"member": "n = 0 (Al48N48)", "r²SCAN+rVV10": 81.3, "r²SCAN": 78.8, "PBEsol": 78.1, "LDA": 80.9, "HSE06": 79.1}, {"member": "n = 4 (Al40Zn4Hf4N48)", "r²SCAN+rVV10": 69.7, "r²SCAN": 68.4, "PBEsol": 65.1, "LDA": 66.9, "HSE06": 68.1}, {"member": "n = 8 (Al32Zn8Hf8N48)", "r²SCAN+rVV10": 58.2, "r²SCAN": 57.0, "PBEsol": 54.6, "LDA": 56.1, "HSE06": 56.3}], "agreement": {"margin": 2.0, "all methods": {"on_each_member's_sign": {"agree": 3, "disagree": 0}, "on_each_pair's_order": {"agree": 3, "disagree": 0}}, "r²SCAN against r²SCAN+rVV10": {"on_each_member's_sign": {"agree": 3, "disagree": 0}, "on_each_pair's_order": {"agree": 3, "disagree": 0}, "mean_difference": -1.67, "mean_absolute_difference_as_percent_of_the_mean_size": 2.4, "mean_absolute_difference_in_changes_between_members_as_percent_of_their_mean_size": 5.6}, "PBEsol against r²SCAN+rVV10": {"on_each_member's_sign": {"agree": 3, "disagree": 0}, "on_each_pair's_order": {"agree": 3, "disagree": 0}, "mean_difference": -3.8, "mean_absolute_difference_as_percent_of_the_mean_size": 5.4, "mean_absolute_difference_in_changes_between_members_as_percent_of_their_mean_size": 6.1}, "LDA against r²SCAN+rVV10": {"on_each_member's_sign": {"agree": 3, "disagree": 0}, "on_each_pair's_order": {"agree": 3, "disagree": 0}, "mean_difference": -1.77, "mean_absolute_difference_as_percent_of_the_mean_size": 2.5, "mean_absolute_difference_in_changes_between_members_as_percent_of_their_mean_size": 10.4}, "HSE06 against r²SCAN+rVV10": {"on_each_member's_sign": {"agree": 3, "disagree": 0}, "on_each_pair's_order": {"agree": 3, "disagree": 0}, "mean_difference": -1.9, "mean_absolute_difference_as_percent_of_the_mean_size": 2.7, "mean_absolute_difference_in_changes_between_members_as_percent_of_their_mean_size": 2.6}}}, {"quantity": "the polarisation that reverses by the layered hexagonal structure, in μC/cm²", "methods_and_checks": ["DFT, from structures that the learned potential PET-MAD proposed. Each semilocal functional has its own relaxations, and any other method is a single point on those of r²SCAN+rVV10. A film is a bulk cell, strained from its own composition's stress-free wurtzite phase. The nearest checks against measurements follow, for r²SCAN+rVV10. The polarisation, against the remanent one of AlScN, AlBN, AlYN, AlGdN, GaScN and ZnMgO films: 7% off on 15 values (mark 10%); the changes are 37% off; 6 of 6 go the right way. This met our marks."], "members": [{"member": "n = 0 (Al48N48)", "r²SCAN+rVV10": 121.0, "r²SCAN": 120.8, "PBEsol": 119.1, "LDA": 120.9}, {"member": "n = 4 (Al40Zn4Hf4N48)", "r²SCAN+rVV10": 109.9, "r²SCAN": 110.3, "PBEsol": 107.9, "LDA": 109.3}, {"member": "n = 8 (Al32Zn8Hf8N48)", "r²SCAN+rVV10": 102.6, "r²SCAN": 103.4, "PBEsol": 100.6, "LDA": 101.3}], "agreement": {"margin": 0.3, "all methods": {"on_each_member's_sign": {"agree": 3, "disagree": 0}, "on_each_pair's_order": {"agree": 3, "disagree": 0}}, "r²SCAN against r²SCAN+rVV10": {"on_each_member's_sign": {"agree": 3, "disagree": 0}, "on_each_pair's_order": {"agree": 3, "disagree": 0}, "mean_difference": 0.333, "mean_absolute_difference_as_percent_of_the_mean_size": 0.4, "mean_absolute_difference_in_changes_between_members_as_percent_of_their_mean_size": 5.4}, "PBEsol against r²SCAN+rVV10": {"on_each_member's_sign": {"agree": 3, "disagree": 0}, "on_each_pair's_order": {"agree": 3, "disagree": 0}, "mean_difference": -1.97, "mean_absolute_difference_as_percent_of_the_mean_size": 1.8, "mean_absolute_difference_in_changes_between_members_as_percent_of_their_mean_size": 0.5}, "LDA against r²SCAN+rVV10": {"on_each_member's_sign": {"agree": 3, "disagree": 0}, "on_each_pair's_order": {"agree": 3, "disagree": 0}, "mean_difference": -0.667, "mean_absolute_difference_as_percent_of_the_mean_size": 0.6, "mean_absolute_difference_in_changes_between_members_as_percent_of_their_mean_size": 6.5}}}]}